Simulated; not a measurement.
{"formula": "Bi4MnSe7", "space_group": "Cm", "property": "magnetic ordering temperature, exchange couplings and magnons", "method": {"name": "r²SCAN+rVV10 fit to collinear orders' energies, with a classical Monte Carlo", "program": "The DFT code and UppASD 6.0.2", "known_error": "On insulators in our tests, it came within a quarter of the measured ordering temperature for 8 of 17, and was mostly too high."}, "notes": ["These values belong to the calculated collinear order, which may well not be the real one, and another order would have others.", "The couplings are from the energies of collinear orders, with the relaxed crystal held. 10 runs were made, in cells of up to 24 atoms. The k-meshes have 32 to 40 points.", "The model leaves out anisotropy, which can hold a collinear order against a small gain.", "The Curie–Weiss temperature is much rougher than an ordering temperature, and can have the wrong sign where couplings compete.", "A coupling's neighbours are the number of such pairs that an atom of its first site has, on average.", "With the same couplings, quantum spins S would have mean-field and Curie–Weiss temperatures (S + 1)/S times as large as these classical ones.", "For Cr, Mn, Fe and Ni, r²SCAN's couplings are about 1.2 to 2.2 times too strong (judging by Alaei et al., arXiv:2504.15764). Classical spins order too low, which partly hides that in the temperature.", "The values leave out spin–orbit coupling.", "The remaining notes are on the crystal's structure and ground state.", "A non-collinear magnetic order, of which none was calculated, may be lower.", "The ground state's band edges weren't searched for again with spin–orbit coupling, so its gap with that may be too wide. The ground state's two gaps alone don't show whether spin–orbit coupling has inverted the bands.", "Without spin–orbit coupling, the gap in r²SCAN+rVV10 of a compound of Pb, Bi or Po can be far wider than the real one, as it is in PbTe and Bi₂Te₃.", "With spin–orbit coupling a gap in r²SCAN+rVV10 is usually too narrow, unless the bands are inverted, so it needn't be nearer the real one than the gap without.", "r²SCAN+rVV10 can choose the wrong magnetic order, or give one to a crystal that really has none."], "caution": "Some of these results are doubtful; see the notes after them.", "structure": {"cell": {"a": 13.452, "b": 4.096, "c": 12.434, "beta": 105.13}, "sites": [["Bi", "2a", 0, 0, 0], ["Bi", "2a", 0.1441, 0, 0.4313], ["Bi", "2a", 0.309, 0, 0.1499], ["Bi", "2a", 0.6507, 0, 0.7406], ["Mn", "2a", 0.8886, 0, 0.5664], ["Se", "2a", 0.0147, 0, 0.7658], ["Se", "2a", 0.281, 0, 0.6393], ["Se", "2a", 0.3438, 0, 0.9397], ["Se", "2a", 0.5187, 0, 0.5261], ["Se", "2a", 0.662, 0, 0.0285], ["Se", "2a", 0.7653, 0, 0.3679], ["Se", "2a", 0.9653, 0, 0.2151]], "relaxed_in": "r²SCAN+rVV10", "starting_structure": "a calculated one from the Alexandria database"}, "values": {"neel_temperature_K": null, "mean_field_temperature_K": null, "curie_weiss_temperature_K": -61, "model_keeps_the_order": false, "magnon_bandwidth_meV": null, "mean_spins_with_what_they_induce_μB": {"Mn": 5.0}, "chief_couplings": [{"pair": "Mn–Mn", "distance_Å": 4.1, "neighbours": 2, "spins": "opposed", "J_meV": -2.95}, {"pair": "Mn–Mn", "distance_Å": 7.03, "neighbours": 4, "spins": "half opposed", "J_meV": -2.45}]}, "ground_state": {"method": "r²SCAN+rVV10", "program": "dft", "energy_above_hull_meV_per_atom": 21, "magnetic_order": "antiferromagnetic"}, "notes_on_the_results": {"notes": ["They are fitted to E = −Σ J e·e over pairs of unit vectors, so a positive J favours parallel spins. There are 3 couplings, out to 12.4 Å, which take in those of longer bonds. Of the couplings, 1 is too small to tell from none, and taken as none. The fit has no separate term for one bond within that reach, at 8.19 Å, so its coupling is either missing or taken in by others. The model lacks a coupling between spins two steps apart along a row of neighbours, at 8.2 Å, which no order in a merely doubled cell can show. The fit misses the energies by 0.31 meV per spin, where those energies span 11 meV per spin. So large a misfit could hide weak couplings that matter, so the results are rough.", "All of one atom's couplings add up to: Mn +5.89 meV. In such a sum each counts as positive where it favours this order. In the model, parallel spins lie 11 meV per spin above this order, with the structure held.", "Cooled in UppASD, the model ends in a spiral or canted state, 1.0 meV per spin below this order. That gain is 25.7% of the cooled state's energy. In that state the Mn–Mn pairs at 7.03 Å that are parallel in this order have a mean cosine of −0.38, and the Mn–Mn pairs at 7.03 Å that are opposed in this order have a mean cosine of −0.45.", "In a classical Monte Carlo (UppASD) the cooled state orders at 9.2 K, against 30 K in mean field. Since that state isn't the collinear order that was calculated, neither of its temperatures is given as a value. In one direction its order has next to no stiffness, since its layers or chains are hardly coupled or since couplings cancel, and a lone layer or chain of such spins never quite orders. So the Monte Carlo's figure is only an estimate: the temperature at which the order spreads across the finite sample that was simulated, or across one of its layers. Whether and where the real crystal orders would depend on its anisotropy and on quantum fluctuations, which are left out.", "The remaining notes are on the crystal's structure and ground state.", "Another structure of this formula, one built by analogy with a form of Bi₄MnS₇, in space group C2/m, lies 10 meV per atom below the crystal."]}, "run_times": {"this_property": ["r²SCAN+rVV10 single point, 10 runs (24 atoms, spin-polarised): from 22 s to 48 s (both of those: 40 k-points) on 16 vCPUs (AMD EPYC), summing to 5.0 min.", "UppASD, classical Heisenberg Monte Carlo temperature scan with the model's ground state (2 spins and 6 couplings per cell, supercells of some thousands of spins): 1.9 min on 16 vCPUs (AMD EPYC).", "Together these used 1.8 vCPU-hours."]}}